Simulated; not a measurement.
{"formula": "ZnGaPS", "space_group": "R3m", "property": "surface energy and band edges", "of": {"face": "(1 1 -2 0)", "termination": "ZnGaPS, with ZnGaPS at 1.92 Å beneath it as cut"}, "method": {"name": "r²SCAN on a slab, with HSE06 for the band edges that are marked so", "program": "dft", "known_error": "In our tests on ten faces, ionisation energies were on average 0.4 eV off in HSE06 and 0.8 in r²SCAN, and up to 1.1 and 1.7 too low (MgO), and seven faces' affinities 0.3 and 0.4 eV off on average, and up to 0.9 and 1.2; the surface energy is untested."}, "notes": ["The band edges are the crystal's own, and leave out the face's states in the gap.", "The cut breaks 4.8 Ga–P (2.34 Å) and 4.8 Zn–S (2.37 Å) bonds per nm², for the two new faces together.", "The slab is bare and stoichiometric. A learned potential (PET-OMat) chose its cut and starting positions, from which r²SCAN relaxed it, with its middle held. A reconstruction may have been missed.", "The remaining notes are on the crystal's structure and ground state.", "The gap in r²SCAN is typically 20 to 30% too narrow, by our tests."], "structure": {"cell": {"a": 3.834, "c": 18.836}, "sites": [["Zn", "3a", 0, 0, 0], ["Ga", "3a", 0, 0, 0.4972], ["P", "3a", 0, 0, 0.1242], ["S", "3a", 0, 0, 0.6218]], "relaxed_in": "r²SCAN", "starting_structure": "a calculated one from the Materials Project", "slab": {"atoms": 40, "thickness_A": 19.2, "surface_cell": {"a": 6.64, "b": 6.66, "gamma": 70.6}}}, "values": {"surface_energy_J_per_m2": 0.73, "ionisation_energy_eV": 5.76, "electron_affinity_eV": 3.48, "ionisation_energy_hse06_eV": 6.04, "electron_affinity_hse06_eV": 3.26, "gap_at_face_eV": 2.09, "empty_surface_states_below_conduction_bottom_eV": 0.19, "tensile_surface_stress_averaged_over_directions_N_per_m": 0.4, "outer_atoms_move_out_from_slab_middle_A": {"Zn": -0.43, "Ga": -0.43, "P": 0.24, "S": 0.05}}, "ground_state": {"method": "r²SCAN", "program": "dft", "energy_above_hull_meV_per_atom": 25, "magnetic_order": "none"}, "run_times": {"this_property": ["The learned potential PET-OMat, first guess at the structure, which DFT may not use (4 atoms): 8 s on 4 vCPUs (Intel Xeon).", "The learned potential PET-OMat, screening and relaxations of candidate slabs, 5 runs (at most 128 atoms): from 33 s (1 face) to 2.8 min (12 faces) on 16 vCPUs (AMD EPYC), summing to 6.6 min.", "r²SCAN relaxation in a fixed cell, 2 runs (9 k-points, cell with vacuum): 16 s (28 atoms, 4 steps) and 22 s (40 atoms, 5 steps) on 16 vCPUs (AMD EPYC).", "r²SCAN single point, 7 runs: from 7 s (4 atoms, 180 k-points) to 60 s (4 atoms, 2,700 k-points) on 4 vCPUs (AMD EPYC), summing to 2.7 min.", "r²SCAN single point, 14 runs: from 18 s (36 atoms, 18 k-points, cell with vacuum) to 3.1 min (56 atoms, 64 k-points, cell with vacuum) on 16 vCPUs (AMD EPYC), summing to 13 min.", "r²SCAN single point, 3 runs (4 atoms): from 4 s (208 k-points) to 64 s (2,835 k-points) on 4 vCPUs, summing to 73 s.", "r²SCAN single point with band energies (40 atoms, 16 k-points, bands at 20 k-points, cell with vacuum): 42 s on 16 vCPUs (AMD EPYC).", "r²SCAN single point with band energies (4 atoms, 108 k-points, bands at 1 k-point): 4 s on 4 vCPUs (AMD EPYC).", "HSE06 single point, 2 runs: 5 s (4 atoms, 108 k-points) and 23 s (28 atoms, 4 k-points, cell with vacuum) on 16 vCPUs (AMD EPYC).", "Together these used 6.1 vCPU-hours.", "These runs were for 7 cuts of its faces together."]}}